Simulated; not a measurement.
{"formula": "Y3IrCu2Al3", "space_group": "P-62m", "property": "relaxed structure and formation energy", "method": {"name": "r²SCAN", "program": "dft", "known_error": "On alloys and other crystals with few anions or none in our tests, it missed measured formation enthalpies by 0.05 eV per atom and volumes by 1.5% on average. Its competing phases and elements may have used any of our builds. Put on one zero, their energies agreed within 0.13 meV per atom in nine of ten, but about one magnetic run in fifty ended in another state."}, "notes": ["A learned potential took the relaxation's first steps, and DFT finished it. No distortion of lower symmetry was looked for, except any that an order of spins or orbitals brings, so the crystal may be unstable against one.", "The values with spin–orbit coupling rest on a further run, with no atom moved. All the others leave it out.", "The hull is built from a list of measured and predicted phases of these elements, in the same method. Most of those were relaxed by a learned potential and then loosely by DFT, which in a few left the potential's cell as it was.", "In our tests the cohesive energies of 22 transition metals missed by 0.4 eV per atom on average, and a compound carries its elements' errors in proportion.", "The states at the Fermi level are averaged over about 0.1 eV.", "The formation energy is relative to hcp Y (ferromagnetic in r²SCAN, unlike the real metal; the moments lower that metal by about 40 meV per Y atom), fcc Ir, fcc Cu and fcc Al.", "Our list of phases has no other structure of this formula, so none was compared."], "structure": {"cell": {"a": 6.968, "c": 4.129}, "sites": [["Y", "3f", 0.4176, 0, 0], ["Ir", "1a", 0, 0, 0], ["Cu", "2d", "1/3", "2/3", 0.5], ["Al", "3g", 0.7695, 0, 0.5]], "relaxed_in": "r²SCAN", "before_relaxation": {"source": "a calculated one from the Open Quantum Materials Database", "space_group": "P-62m", "cell": {"a": 7.051, "c": 4.043}, "sites": [["Y", "3f", 0.4177, 0, 0], ["Ir", "1a", 0, 0, 0], ["Cu", "2d", "1/3", "2/3", 0.5], ["Al", "3g", 0.765, 0, 0.5]]}}, "values": {"formation_energy_eV_per_atom": -0.629, "energy_above_hull_meV_per_atom": 38, "cohesive_energy_eV_per_atom": 4.86, "band_gap_eV": 0.0, "states_at_fermi_level_per_eV_per_atom": 0.91, "unenhanced_sommerfeld_coefficient_mJ_per_K2_per_mol_of_atoms": 2.15, "density_g_per_cm3": 6.38, "volume_Å3_per_atom": 19.29, "magnetic_order": "none", "formation_energy_with_spin_orbit_eV_per_atom": -0.629, "band_gap_with_spin_orbit_eV": 0.0, "states_at_fermi_level_with_spin_orbit_per_eV_per_atom": 0.88, "dimensions_of_bonding": 3, "is_polar": false, "nearest_neighbours_Å": {"Ir–Al": 2.62, "Cu–Al": 2.75, "Y–Ir": 2.91}, "neighbours": {"Y": "1 Ir at 2.91 Å, 4 Cu at 2.94 Å, 6 Al (2 at 3.21 and 4 at 3.26 Å) and 4 Y at 3.62 Å", "Ir": "6 Al at 2.62 Å and 3 Y at 2.91 Å", "Cu": "3 Al at 2.75 Å and 6 Y at 2.94 Å", "Al": "2 Ir at 2.62 Å, 2 Cu at 2.75 Å, 2 Al at 2.78 Å and 6 Y (2 at 3.21 and 4 at 3.26 Å)"}, "lowest_mixture_of_other_formulas": [{"formula": "YCuAl", "space_group": "P-62m", "share_of_atoms": 0.533, "formation_energy_eV_per_atom": -0.483, "structure_is_from": "the Materials Project"}, {"formula": "Y6Ir5Al7", "space_group": "P6_3/mcm", "share_of_atoms": 0.4, "formation_energy_eV_per_atom": -0.984, "structure_is_by_analogy": true}, {"formula": "YCu2", "space_group": "Imma", "share_of_atoms": 0.067, "formation_energy_eV_per_atom": -0.244, "structure_is_from": "the Materials Project"}], "energy_above_that_mixture_meV_per_atom": 38}, "notes_on_the_results": {"notes": ["No lower state came from starting with parallel or opposed spins. The first, coarse run had moments, which died in the relaxation."]}, "run_times": {"relaxation_and_ground_state": ["The learned potential PET-MAD, first guess at the structure, which DFT may not use (9 atoms): 16 s on 4 vCPUs (AMD EPYC).", "r²SCAN single point, 11 runs: from 5 s (9 atoms, 225 k-points, light settings) to 25 s (18 atoms, 5×5×5 k-mesh, spin-polarised, light settings) on 4 vCPUs (AMD EPYC), summing to 2.3 min.", "r²SCAN single point, 3 runs (18 atoms, spin-polarised, light settings): from 26 s (162 k-points) to 48 s (180 k-points) on 16 vCPUs (AMD EPYC), summing to 1.8 min.", "r²SCAN relaxation, 2 runs (9 atoms): 14 s (588 k-points, 5 steps) and 25 s (243 k-points, spin-polarised, 8 steps) on 16 vCPUs (AMD EPYC).", "r²SCAN single point with band energies (9 atoms, 360 k-points, bands at 134 k-points): 11 s on 16 vCPUs (AMD EPYC).", "r²SCAN single point with density of states (9 atoms, 175 k-points, 1,400-point k-mesh for the density of states): 17 s on 4 vCPUs (AMD EPYC).", "r²SCAN+SOC single point with density of states (9 atoms, 175 k-points, 1,400-point k-mesh for the density of states): 25 s on 16 vCPUs (AMD EPYC).", "Together these used 60 vCPU-minutes."]}}